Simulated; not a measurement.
{"formula": "C15H15N3O5S", "space_group": "P-1", "property": "spin–orbit splittings at the band edges", "method": {"name": "r²SCAN with spin–orbit coupling", "program": "dft", "known_error": "In our tests on 11 semiconductors with no atom heavier than tellurium, r²SCAN's split-off energies were typically 5% under the measured ones (in Carrier and Wei, arXiv:cond-mat/0403409), while its gaps are usually too narrow, and its spin splittings have had only one test against measurement (Sakano et al., arXiv:1205.3005)."}, "notes": ["The bands, and so the gap, were made self-consistent with spin–orbit coupling, with no atom moved.", "The crystal has an inversion, which with time reversal keeps every level twofold, so no band's spins are split.", "Coordinates of k are in the reciprocal axes of the conventional cell.", "The remaining notes are on the crystal's structure and ground state.", "In a crystal of molecules, the gap in r²SCAN+rVV10 was typically 35 to 45% narrower than by G₀W₀ in our tests."], "values": {"r²SCAN_gap_without_the_coupling_eV": 3.96, "r²SCAN_gap_with_the_coupling_eV": 3.96, "valence_top_at": "zone-boundary point k = (0.5, 0.5, 0)", "conduction_bottom_at": "near k = (0.08, 0.08, 0.25)", "valence_spin_splitting_meV": 0, "valence_spin_splitting_coefficient_α_eV_Å": 0, "conduction_spin_splitting_meV": 0, "conduction_spin_splitting_coefficient_α_eV_Å": 0}, "structure": {"cell": {"a": 8.861, "b": 9.334, "c": 9.479, "alpha": 88.52, "beta": 75.21, "gamma": 74.55}, "sites": [["C", "2i", 0.0057, 0.3033, 0.0261], ["C", "2i", 0.095, 0.6633, 0.1814], ["C", "2i", 0.1873, 0.666, 0.397], ["C", "2i", 0.2626, 0.4954, 0.5492], ["C", "2i", 0.295, 0.6268, 0.5851], ["C", "2i", 0.2986, 0.3673, 0.6254], ["C", "2i", 0.2937, 0.9392, 0.9274], ["C", "2i", 0.3178, 0.0121, 0.7975], ["C", "2i", 0.3707, 0.6339, 0.6946], ["C", "2i", 0.3709, 0.3756, 0.7381], ["C", "2i", 0.3951, 0.0976, 0.2491], ["C", "2i", 0.4078, 0.5056, 0.771], ["C", "2i", 0.4186, 0.1759, 0.1214], ["C", "2i", 0.4254, 0.844, 0.9668], ["C", "2i", 0.4738, 0.9947, 0.7092], ["H", "2i", 0.0345, 0.2133, 0.0979], ["H", "2i", 0.11, 0.3453, 0.9782], ["H", "2i", 0.0941, 0.606, 0.9155], ["H", "2i", 0.1188, 0.8512, 0.2827], ["H", "2i", 0.1627, 0.4495, 0.3767], ["H", "2i", 0.1728, 0.9542, 0.9973], ["H", "2i", 0.2152, 0.0809, 0.7636], ["H", "2i", 0.2378, 0.8439, 0.4914], ["H", "2i", 0.2718, 0.2666, 0.5975], ["H", "2i", 0.3155, 0.2508, 0.0926], ["H", "2i", 0.3999, 0.7341, 0.7189], ["H", "2i", 0.4006, 0.2781, 0.8006], ["H", "2i", 0.4054, 0.7858, 0.0676], ["H", "2i", 0.4664, 0.5072, 0.8583], ["H", "2i", 0.4943, 0.052, 0.6083], ["O", "2i", 0.0403, 0.7605, 0.089], ["O", "2i", 0.1133, 0.5301, 0.1745], ["O", "2i", 0.1122, 0.2683, 0.3796], ["O", "2i", 0.1233, 0.0325, 0.2691], ["O", "2i", 0.2135, 0.0355, 0.4911], ["N", "2i", 0.1303, 0.7375, 0.2881], ["N", "2i", 0.1974, 0.5242, 0.43], ["N", "2i", 0.2451, 0.7312, 0.488], ["S", "2i", 0.1954, 0.1103, 0.3558]], "relaxed_in": "r²SCAN+rVV10", "starting_structure": "a measured one from the Crystallography Open Database"}, "ground_state": {"method": "r²SCAN+rVV10", "program": "dft", "energy_above_hull_meV_per_atom": 191, "magnetic_order": "none"}, "notes_on_the_results": {"notes": ["Without the coupling, neither edge is a threefold level that lies clear of the other bands, so no split-off energy is given."]}, "run_times": {"this_property": ["r²SCAN single point, 2 runs (78 atoms): 16 s (12 k-points) and 41 s (60 k-points) on 16 vCPUs (Intel Xeon).", "r²SCAN single point with band energies, 2 runs (78 atoms, 12 k-points): 19 s (bands at 45 k-points) and 83 s (bands at 70 k-points) on 16 vCPUs.", "r²SCAN+SOC single point with band energies (78 atoms, 12 k-points, with a search for the band edges over many further k-points): 24 s on 16 vCPUs (AMD EPYC).", "Together these used 49 vCPU-minutes."]}}